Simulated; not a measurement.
{"material": "amorphous SiO₂/largely crystalline HfO₂ with an oxide layer of 50% Ce and 50% Sc", "family": "dipole layers between amorphous silica and largely crystalline hafnia", "design": {"dopant": "Sc", "codopant": "Ce", "share": 50}, "added_cations_1e14_per_cm2": {"Ce": 3.63, "Sc": 3.63}, "method": "Learned potentials made this structure. NEP89 quenched the two films, and PET-MAD relaxed them, and then, with every mass set to 25 u, melted the middle of the stack at 5000 K, held it at 3200 K for 4.5 ps, cooled it to 1400 K in 9 ps and then to 100 K, and relaxed it. r²SCAN at 500 eV (PAW, Γ point, dipole correction) then relaxed it for up to 12 steps, towards 0.12 eV/Å. Atoms tagged 0 stayed where the potentials put them, and those tagged 2 moved as one body. The undoped stacks' and crystalline oxides' values were calculated beforehand in the DFT code, with the same PAW files. A threshold shift is the vacuum step of a blank, which is the same stack with a layer of HfO₂, less this stack's.", "check_against_measurements": "This method missed its check: for six elements, differences between mean shifts were 0.32 V off, where 0.25 was allowed and predicting no change gives 0.44. That supports a large change's direction, and not its size. The other quantities are unchecked. No measured shift was compared for Ce. Measured with Sc alone, in other stacks: −0.05 V for a whole film of its oxide, with fixed charge taken out (Adachi et al., ECS Transactions 11(4), 157, 2007).", "limits": "There is no silicon channel, gate metal or fixed charge, and the layer was put at the interface by hand. The potentials have no explicit long-range electrostatics. PET-MAD's energies favour large dipoles more than r²SCAN's do, so it probably exaggerates differences between layers. The slab's free faces can set its gap. The melt's height is fixed by an assumed volume for each oxide, which the added thickness mostly repeats.", "note": "This is one small glass. Its step scatters from glass to glass by 0.6 to 1.2 V, depending on the layer, so only the mean of many is a prediction. A state's shares are as the DFT code divides it among the atoms, and another division would give other shares.", "zero_of_the_shifts": "The blank only adds HfO₂ to HfO₂, which should shift nothing, yet its vacuum step lies 0.26 ± 0.05 V from that of the stack with no layer, for an unknown cause. So the zero of these shifts is unsure by about that much, and those from the blank were mostly more negative than the measured ones.", "threshold_shift_of_all_cells_V": {"mean": -0.417, "standard_error": 0.062, "cells": 126, "mean_from_the_stack_with_no_layer": -0.152}, "r2SCAN": {"vacuum_step_hafnia_less_silica_eV": -1.53, "slab_gap_eV": 1.549, "highest_filled_state_shares": {"O": 0.94, "Si": 0.02, "Hf": 0.01, "Ce": 0.02, "Sc": 0.01}, "lowest_empty_state_shares": {"O": 0.03, "Si": 0.0, "Hf": 0.0, "Ce": 0.97, "Sc": 0.0}, "threshold_shift_V": -0.331, "largest_force_left_eV_per_angstrom": 0.087, "dopants": {"Ce": {"effective_coordination_number": 5.04, "oxygen_bond_angstrom": 2.227, "share_of_its_oxygens_on_Si": 0.39, "share_of_its_oxygens_on_Hf": 0.5}, "Sc": {"effective_coordination_number": 5.17, "oxygen_bond_angstrom": 2.083, "share_of_its_oxygens_on_Si": 0.11, "share_of_its_oxygens_on_Hf": 0.84}}, "Si_O_Si_bridges": 44, "oxygens_on_one_Si": 8, "O_O_bonds": 0}, "structure_from_the_learned_potentials": {"cell_angstrom": [10.5, 10.5, 29.0], "elements": "O O O O Si O Si O O O O O Si O O Si Si Si O Si Si O O O Si O Si O O Si O O O Si O O O O O Si Si O O Si O O O O O Si Si O O O O O O Si Si O Si O O O Si Si O O Si O O Si O Hf Hf O O O O O O O O O O O O Hf O O Hf Hf O O O Hf Hf O O Hf O Hf Hf O Hf Hf Hf Hf O O Hf O Hf O O O O O O O O O O Hf O O O O Hf Hf Hf Hf O O O O Hf O Hf O O Hf O O O Ce O Ce Sc O Sc O O O O O Sc O Sc O O O O O Ce Ce", "tags": "0100111100100001010001101111000100100000111011001000101111110001101011012121122222111221122212221112111211211122221211112111212221121222222121111111111111111111111111", "positions_angstrom": [[7.958, 3.794, 7.59], [5.878, 8.362, 10.017], [5.118, 6.359, 5.29], [9.864, 5.05, 6.04], [2.959, 9.578, 9.538], [1.01, 2.77, 9.847], [4.496, 4.409, 10.184], [6.247, 0.687, 12.339], [9.252, 0.925, 7.742], [0.346, 1.408, 5.609], [7.116, 3.298, 14.228], [6.62, 9.999, 7.604], [1.799, 3.466, 8.553], [5.679, 4.941, 7.379], [5.818, 0.955, 5.431], [0.538, 7.547, 11.889], [1.825, 1.175, 6.286], [6.019, 7.592, 13.487], [1.164, 7.209, 6.497], [4.845, 2.131, 5.982], [5.746, 4.946, 5.746], [5.945, 3.813, 9.619], [2.313, 4.448, 14.318], [1.703, 10.051, 6.292], [1.005, 1.256, 10.486], [4.808, 7.563, 12.411], [8.223, 6.478, 11.856], [7.643, 5.016, 12.198], [5.318, 7.782, 7.62], [0.31, 5.913, 7.071], [3.46, 8.271, 5.945], [10.489, 6.013, 18.251], [8.858, 8.914, 8.771], [5.643, 9.071, 8.553], [3.284, 8.418, 10.619], [2.117, 8.838, 8.371], [7.311, 4.863, 5.282], [4.976, 3.59, 5.23], [1.847, 2.175, 7.574], [2.095, 8.552, 6.772], [9.446, 7.492, 9.358], [0.3, 7.511, 10.271], [7.837, 0.569, 10.1], [9.296, 1.217, 6.112], [9.695, 6.756, 12.51], [3.259, 3.908, 9.205], [4.357, 10.012, 8.871], [9.771, 6.56, 8.097], [8.316, 6.755, 10.266], [6.4, 3.652, 8.063], [5.002, 7.804, 6.02], [8.697, 2.614, 5.536], [1.618, 6.695, 12.709], [8.28, 0.032, 5.563], [10.406, 0.265, 9.843], [8.841, 0.024, 12.492], [5.876, 6.21, 14.365], [9.009, 0.037, 9.086], [7.725, 0.935, 11.723], [0.982, 0.9, 16.647], [6.719, 10.214, 5.967], [3.318, 1.574, 5.708], [5.481, 2.404, 7.492], [0.695, 1.234, 12.083], [10.429, 10.474, 12.841], [8.514, 4.124, 6.094], [2.386, 0.426, 10.212], [6.064, 8.851, 5.342], [8.184, 3.696, 13.034], [7.338, 7.595, 12.577], [1.253, 4.799, 7.804], [4.653, 7.552, 10.794], [6.353, 2.453, 21.946], [7.369, 9.422, 19.639], [7.818, 2.451, 23.339], [0.415, 7.689, 15.848], [0.6, 2.65, 18.29], [1.1, 5.953, 21.95], [1.101, 9.458, 21.946], [1.103, 2.456, 21.956], [9.076, 9.466, 21.748], [3.864, 7.707, 23.705], [8.222, 0.793, 19.592], [2.799, 0.683, 19.997], [3.346, 9.514, 18.182], [6.67, 4.199, 23.768], [3.827, 9.468, 21.75], [9.994, 0.719, 18.142], [3.998, 2.353, 14.64], [3.863, 4.205, 23.716], [5.24, 7.702, 22.24], [7.823, 5.95, 23.338], [5.982, 9.631, 18.256], [1.426, 7.706, 23.758], [9.079, 2.454, 21.757], [5.234, 0.704, 22.238], [6.548, 6.046, 16.318], [0.488, 7.757, 20.22], [2.827, 7.346, 19.295], [10.484, 0.706, 22.241], [5.711, 0.805, 20.211], [4.473, 4.067, 18.246], [1.857, 9.336, 19.619], [6.676, 7.701, 23.764], [1.421, 5.966, 19.749], [7.024, 2.713, 16.235], [7.823, 9.455, 23.335], [1.909, 2.531, 19.826], [8.58, 9.635, 17.703], [2.862, 4.364, 19.606], [2.573, 5.953, 23.335], [6.35, 9.453, 21.95], [2.571, 2.455, 23.343], [9.11, 4.205, 23.712], [5.441, 7.731, 16.634], [1.419, 0.703, 23.767], [0.36, 4.19, 20.195], [5.525, 4.181, 16.228], [5.65, 4.15, 20.182], [6.388, 0.792, 15.786], [9.11, 0.703, 23.713], [0.345, 0.628, 19.997], [8.141, 4.228, 19.445], [7.026, 5.939, 19.879], [6.667, 0.704, 23.764], [6.086, 8.924, 14.393], [3.861, 0.706, 23.712], [1.422, 4.207, 23.77], [10.488, 7.706, 22.236], [7.082, 2.435, 19.86], [9.711, 7.785, 17.467], [10.487, 4.203, 22.244], [8.056, 7.465, 16.288], [9.077, 5.956, 21.752], [9.115, 7.707, 23.706], [3.83, 5.951, 21.752], [2.572, 9.458, 23.333], [3.828, 2.458, 21.758], [5.235, 4.2, 22.243], [0.582, 9.304, 18.008], [6.351, 5.949, 21.953], [9.657, 4.116, 17.926], [5.799, 7.733, 20.163], [8.174, 7.512, 19.218], [8.189, 2.486, 11.952], [0.525, 5.623, 14.379], [8.714, 2.228, 17.339], [4.444, 4.229, 13.866], [1.396, 9.648, 15.725], [3.236, 10.048, 14.899], [4.611, 7.926, 18.427], [4.365, 3.958, 11.745], [3.346, 2.297, 18.133], [9.617, 4.148, 13.629], [3.044, 4.559, 16.943], [0.192, 10.422, 14.405], [4.397, 0.64, 18.69], [0.564, 9.108, 12.231], [6.831, 9.247, 16.371], [5.766, 5.835, 18.285], [6.002, 2.497, 18.138], [4.538, 6.053, 10.205], [0.281, 4.238, 16.172], [8.054, 4.677, 16.74], [2.005, 2.881, 16.212], [4.868, 0.355, 14.029]]}, "structure_after_r2SCAN": {"cell_angstrom": [10.5, 10.5, 29.0], "elements": "O O O O Si O Si O O O O O Si O O Si Si Si O Si Si O O O Si O Si O O Si O O O Si O O O O O Si Si O O Si O O O O O Si Si O O O O O O Si Si O Si O O O Si Si O O Si O O Si O Hf Hf O O O O O O O O O O O O Hf O O Hf Hf O O O Hf Hf O O Hf O Hf Hf O Hf Hf Hf Hf O O Hf O Hf O O O O O O O O O O Hf O O O O Hf Hf Hf Hf O O O O Hf O Hf O O Hf O O O Ce O Ce Sc O Sc O O O O O Sc O Sc O O O O O Ce Ce", "tags": "0100111100100001010001101111000100100000111011001000101111110001101011012121122222111221122212221112111211211122221211112111212221121222222121111111111111111111111111", "positions_angstrom": [[7.958, 3.794, 7.59], [5.876, 8.355, 10.011], [5.118, 6.359, 5.29], [9.864, 5.05, 6.04], [2.955, 9.587, 9.528], [0.998, 2.783, 9.84], [4.501, 4.408, 10.153], [6.275, 0.816, 12.191], [9.252, 0.925, 7.742], [0.346, 1.408, 5.609], [7.319, 3.247, 14.047], [6.62, 9.999, 7.604], [1.799, 3.466, 8.553], [5.679, 4.941, 7.379], [5.818, 0.955, 5.431], [0.591, 7.606, 11.82], [1.825, 1.175, 6.286], [6.105, 7.652, 13.359], [1.164, 7.209, 6.497], [4.845, 2.131, 5.982], [5.746, 4.946, 5.746], [5.953, 3.823, 9.615], [2.457, 4.435, 14.059], [1.703, 10.051, 6.292], [0.993, 1.27, 10.472], [4.838, 7.509, 12.365], [8.295, 6.502, 11.794], [7.72, 5.047, 12.144], [5.318, 7.782, 7.62], [0.31, 5.913, 7.071], [3.46, 8.271, 5.945], [10.772, 6.066, 17.989], [8.858, 8.914, 8.771], [5.643, 9.071, 8.553], [3.28, 8.428, 10.614], [2.117, 8.838, 8.371], [7.311, 4.863, 5.282], [4.976, 3.59, 5.23], [1.847, 2.175, 7.574], [2.095, 8.552, 6.772], [9.471, 7.511, 9.329], [0.332, 7.59, 10.216], [7.801, 0.564, 10.006], [9.296, 1.217, 6.112], [9.766, 6.792, 12.452], [3.262, 3.89, 9.199], [4.357, 10.012, 8.871], [9.771, 6.56, 8.097], [8.366, 6.733, 10.211], [6.4, 3.652, 8.063], [5.002, 7.804, 6.02], [8.697, 2.614, 5.536], [1.711, 6.749, 12.574], [8.28, 0.032, 5.563], [10.381, 0.276, 9.86], [8.83, 0.05, 12.396], [6.065, 6.273, 14.241], [9.01, 0.03, 9.061], [7.763, 0.991, 11.594], [1.233, 0.948, 16.4], [6.719, 10.214, 5.967], [3.318, 1.574, 5.708], [5.481, 2.404, 7.492], [0.708, 1.256, 12.075], [10.406, 10.499, 12.798], [8.514, 4.124, 6.094], [2.366, 0.442, 10.164], [6.064, 8.851, 5.342], [8.342, 3.694, 12.852], [7.409, 7.662, 12.438], [1.253, 4.799, 7.804], [4.641, 7.541, 10.752], [6.656, 2.522, 21.667], [7.644, 9.495, 19.394], [8.121, 2.519, 23.059], [0.634, 7.667, 15.606], [0.873, 2.682, 18.059], [1.403, 6.022, 21.67], [1.403, 9.526, 21.666], [1.406, 2.525, 21.676], [9.379, 9.535, 21.469], [4.167, 7.776, 23.426], [8.511, 0.854, 19.36], [3.096, 0.755, 19.729], [3.633, 9.591, 17.92], [6.973, 4.267, 23.489], [4.13, 9.536, 21.47], [10.261, 0.768, 17.899], [4.18, 2.434, 14.58], [4.165, 4.274, 23.436], [5.543, 7.77, 21.96], [8.125, 6.019, 23.058], [6.26, 9.699, 18.01], [1.728, 7.774, 23.478], [9.381, 2.523, 21.477], [5.537, 0.772, 21.959], [6.852, 6.109, 16.128], [0.754, 7.838, 19.929], [3.102, 7.428, 19.042], [10.787, 0.775, 21.961], [6.006, 0.861, 19.944], [4.76, 4.124, 17.944], [2.141, 9.413, 19.336], [6.978, 7.77, 23.485], [1.7, 6.048, 19.484], [7.309, 2.75, 16.032], [8.126, 9.523, 23.055], [2.219, 2.604, 19.552], [8.846, 9.688, 17.484], [3.134, 4.459, 19.269], [2.875, 6.022, 23.055], [6.652, 9.521, 21.67], [2.874, 2.523, 23.064], [9.413, 4.274, 23.433], [5.739, 7.798, 16.423], [1.721, 0.772, 23.488], [0.65, 4.266, 19.915], [5.836, 4.235, 16.013], [5.926, 4.203, 19.91], [6.598, 0.841, 15.609], [9.412, 0.771, 23.434], [0.638, 0.648, 19.727], [8.413, 4.286, 19.205], [7.304, 5.993, 19.626], [6.97, 0.772, 23.484], [6.17, 9.012, 14.214], [4.163, 0.775, 23.432], [1.725, 4.276, 23.49], [10.79, 7.775, 21.957], [7.366, 2.493, 19.606], [9.959, 7.836, 17.254], [10.789, 4.271, 21.964], [8.334, 7.531, 16.027], [9.38, 6.025, 21.473], [9.417, 7.776, 23.426], [4.133, 6.02, 21.473], [2.874, 9.526, 23.054], [4.13, 2.527, 21.478], [5.537, 4.268, 21.964], [0.862, 9.347, 17.704], [6.654, 6.018, 21.674], [9.95, 4.167, 17.72], [6.099, 7.805, 19.903], [8.444, 7.551, 18.939], [8.319, 2.52, 11.73], [0.668, 5.638, 14.212], [8.988, 2.275, 17.124], [4.566, 4.367, 13.812], [1.524, 9.658, 15.486], [3.281, 10.118, 14.617], [4.895, 7.994, 18.191], [4.41, 3.968, 11.72], [3.621, 2.367, 17.873], [9.784, 4.128, 13.417], [3.385, 4.595, 16.55], [0.083, 10.426, 14.372], [4.695, 0.71, 18.413], [0.605, 9.151, 12.215], [7.099, 9.316, 16.144], [6.029, 5.897, 18.046], [6.27, 2.541, 17.894], [4.5, 6.051, 10.155], [0.527, 4.254, 15.962], [8.348, 4.73, 16.521], [2.245, 2.865, 15.957], [5.014, 0.463, 13.923]]}, "run_times": ["melt and quench of 2 cells with the learned potential PET-MAD, 64 runs (166 atoms): 2,159 to 4,455 s each on 4 vCPUs (AMD EPYC, Intel Xeon).", "r²SCAN relaxation, 127 runs (166 atoms): 387 to 5,953 s each on 16 vCPUs (AMD EPYC, Intel Xeon).", "HSE06 single point, 4 runs (166 atoms): 468 to 1,099 s each on 16 vCPUs (AMD EPYC, Intel Xeon)."]}